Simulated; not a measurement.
{"formula": "C7H16N2O4S", "space_group": "P-1", "property": "spin–orbit splittings at the band edges", "method": {"name": "r²SCAN with spin–orbit coupling", "program": "dft", "known_error": "In our tests on 11 semiconductors with no atom heavier than tellurium, r²SCAN's split-off energies were typically 5% under the measured ones (in Carrier and Wei, arXiv:cond-mat/0403409), while its gaps are usually too narrow, and its spin splittings have had only one test against measurement (Sakano et al., arXiv:1205.3005)."}, "notes": ["The bands, and so the gap, were made self-consistent with spin–orbit coupling, with no atom moved.", "The crystal has an inversion, which with time reversal keeps every level twofold, so no band's spins are split.", "Coordinates of k are in the reciprocal axes of the conventional cell.", "The remaining notes are on the crystal's structure and ground state.", "In a crystal of molecules, the gap in r²SCAN+rVV10 was typically 35 to 45% narrower than by G₀W₀ in our tests."], "values": {"r²SCAN_gap_without_the_coupling_eV": 5.02, "r²SCAN_gap_with_the_coupling_eV": 5.02, "valence_top_at": "near k = (−0.04, 0.46, 0.38)", "conduction_bottom_at": "Γ", "valence_spin_splitting_meV": 0, "valence_spin_splitting_coefficient_α_eV_Å": 0, "conduction_spin_splitting_meV": 0, "conduction_spin_splitting_coefficient_α_eV_Å": 0}, "structure": {"cell": {"a": 5.627, "b": 8.385, "c": 10.847, "alpha": 75.58, "beta": 75.47, "gamma": 79.81}, "sites": [["C", "2i", 0.0398, 0.1166, 0.268], ["C", "2i", 0.0495, 0.1359, 0.1247], ["C", "2i", 0.0773, 0.262, 0.4354], ["C", "2i", 0.1836, 0.7047, 0.4881], ["C", "2i", 0.3346, 0.3199, 0.2115], ["C", "2i", 0.3393, 0.3358, 0.0688], ["C", "2i", 0.352, 0.1619, 0.9164], ["H", "2i", 0.0278, 0.0158, 0.1097], ["H", "2i", 0.0449, 0.629, 0.7354], ["H", "2i", 0.105, 0.7735, 0.904], ["H", "2i", 0.1403, 0.9116, 0.6725], ["H", "2i", 0.1818, 0.02, 0.3011], ["H", "2i", 0.1656, 0.1388, 0.4731], ["H", "2i", 0.1692, 0.7055, 0.3888], ["H", "2i", 0.187, 0.3539, 0.441], ["H", "2i", 0.2067, 0.4427, 0.0375], ["H", "2i", 0.2667, 0.5808, 0.5304], ["H", "2i", 0.3328, 0.0355, 0.9139], ["H", "2i", 0.3627, 0.4368, 0.2291], ["H", "2i", 0.4837, 0.8111, 0.4261], ["H", "2i", 0.4744, 0.2218, 0.2453], ["H", "2i", 0.4559, 0.8157, 0.1269], ["H", "2i", 0.4763, 0.6399, 0.9882], ["O", "2i", 0.087, 0.7085, 0.1391], ["O", "2i", 0.2526, 0.4622, 0.7764], ["O", "2i", 0.2516, 0.2221, 0.6858], ["O", "2i", 0.3267, 0.8279, 0.4883], ["N", "2i", 0.0894, 0.2743, 0.2935], ["N", "2i", 0.2881, 0.1822, 0.0481], ["S", "2i", 0.1763, 0.2952, 0.8018]], "relaxed_in": "r²SCAN+rVV10", "starting_structure": "a measured one from the Crystallography Open Database"}, "ground_state": {"method": "r²SCAN+rVV10", "program": "dft", "energy_above_hull_meV_per_atom": 174, "magnetic_order": "none"}, "notes_on_the_results": {"notes": ["Without the coupling, neither edge is a threefold level that lies clear of the other bands, so no split-off energy is given."]}, "run_times": {"this_property": ["r²SCAN single point, 2 runs (60 atoms): 7 s (24 k-points) and 21 s (84 k-points) on 16 vCPUs (AMD EPYC).", "r²SCAN single point with band energies, 3 runs (60 atoms, 24 k-points): from 9 s (bands at 15 k-points) to 16 s (bands at 52 k-points) on 16 vCPUs (AMD EPYC), summing to 38 s.", "r²SCAN+SOC single point with band energies (60 atoms, 24 k-points, with a search for the band edges over many further k-points): 26 s on 16 vCPUs (AMD EPYC).", "Together these used 25 vCPU-minutes."]}}